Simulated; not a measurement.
{"subject": "Diffusion of one Co adatom on two layers of pseudomorphic Nb on Ta(110)", "series": ["Adatoms on two layers of pseudomorphic Nb on Ta(110), in which the adatom changes", "Co adatoms on Ta(110), with a pseudomorphic cap beneath them, in which the cap changes"], "substrate": "The cell has Nb₃₂Ta₄₈ and one adatom, in 11.41 × 11.41 Å at 109°, and is 24.8 Å high. It was cut from the bcc crystal (a = 3.294 Å in r²SCAN+rVV10), with close-packed rows along x, and its lowest 32 atoms are held. The added element's arrangement is a chosen model, begun on the sites that continue the metal's own stacking, and wasn't compared with others, such as mixed, clustered or misfitted ones. The clean slab was relaxed in each semilocal method, also from one random shake, which found nothing lower by over 0.02 eV. No other reconstruction was tried, whatever the real face does.", "method": {"r²SCAN+rVV10": "Plane-wave PAW in the DFT code, with a cutoff of 510 eV (the middle of a smooth one), 3 × 3 k-points centred on Γ, Gaussian smearing of 0.15 eV extrapolated to zero, and a dipole correction. Spin is collinear, with a free moment. Each site and saddle is converged to 0.03 eV/Å on DFT's own forces, and each saddle's DFT curvature along its path is negative or nearly zero, unless a doubt says otherwise. Forces had an SCF tolerance of 1e-6 eV an atom, which is looser than the default. Each energy had the default, and the program's search for lower electronic states.", "PBEsol": "Converged in the same way at its own lattice constant (-0.4%), with a cutoff of 420 eV. Its points began at r²SCAN+rVV10's, and it had no search of its own for other sites or paths.", "RPBE": "Converged in the same way at its own lattice constant (+1.4%), with a cutoff of 420 eV. Its points began at r²SCAN+rVV10's, and it had no search of its own for other sites or paths.", "search": "The learned potential PET-OMat-S v1.0.0, corrected to this case's 14 r²SCAN+rVV10 points, proposed the structures. From 6 unlike places it found 1 site and traced 2 paths between sites, and 1 exchange with one surface atom, of which DFT followed the lowest if it came within about 0.6 eV of the hops. Every energy here is DFT's, but which sites a saddle joins, and the stability of each point in other directions, rest on that corrected potential. An exchange that DFT didn't follow can still end far below the adatom's lowest site.", "left_out": "The energies have no zero-point or thermal part, and no spin–orbit coupling. The cell is neutral, and the surface has no defects but those named."}, "known_errors": ["No measurement on a strained, capped, alloyed or partly covered metal was compared. Against 87 measured barriers on flat faces, mostly of metals, r²SCAN+rVV10's median error is 26% (0.08 eV), more often too high than too low, which misses our mark of 20%. Between cases that share an adatom or a substrate and differ by over 0.1 eV, it has the right order in 169 of 186 pairs, with a mean error of 47% of the mean difference. The measurements have errors too, and those of different laboratories sometimes differ severalfold. On the 67 that all three have, the median errors are 25% in r²SCAN+rVV10, 26% in PBEsol and 19% in RPBE.", "Against 26 measured adsorption energies of metal atoms, nearly all on metals, r²SCAN+rVV10's median error is 26% (0.53 eV; always guessing the measured median gives 15%), and it binds too strongly in 21. That misses our mark of 10%.", "A harder search from other starts, begun on another potential, was made for 24 random cases of this sort. It changed none of 31 barriers by over 0.03 eV, and 2 more had a value in only one of the searches. Rearranged structures are only met by chance, and it met one over 0.1 eV below the usual search's lowest in 1 of those cases. In one its lowest site was 1.6 eV (20%) higher.", "In 15 random cases on flat metals, two more layers with a finer k-mesh and more vacuum changed barriers by a mean of 0.01 eV (2% of their mean size) and at most 0.03 eV, and adsorption energies by a mean of 0.04 eV (1% or less of their mean size) and at most 0.14 eV. In 1 case the larger cell gave no barrier. In one more the two cells' lowest sites were unlike structures, 2.8 eV apart.", "In 11 random cases on flat metals, a wider cell changed barriers by a mean of 0.01 eV (3% of their mean size) and at most 0.07 eV, and adsorption energies by a mean of 0.04 eV (1% of their mean size) and at most 0.11 eV. In one more the two cells' lowest sites were unlike structures, 1.1 eV apart."], "meanings": "An adsorption energy is from the clean slab and the free atom, and is negative where the atom binds. A barrier for hopping is the highest saddle on the lowest route that was found from the adatom's lowest site to a copy of it, less that site's energy. A structure counts as rearranged, and not as a site, if an atom of the slab has left its place, or if the adatom lies over 2 Å below where it would touch the slab from above (by covalent radii).", "energies_eV": {"barrier for hopping, in the easiest direction": {"r²SCAN+rVV10": 0.316, "PBEsol": 0.446, "RPBE": 0.377}, "adsorption energy": {"r²SCAN+rVV10": -4.094, "PBEsol": -5.101, "RPBE": -3.876}}, "agreement_between_methods": ["The barrier for hopping spans 0.130 eV among these 3 methods, or 34% of their mean size.", "The adsorption energy spans 1.225 eV among these 3 methods, or 28% of their mean size.", "They agree on the sign of each energy that more than one of them gives."], "rates_per_second": {"about": "At 25, 100, 250 and 400 °C, for crossing one copy of that saddle from the site that its barrier counts from, by transition-state theory with no tunnelling or recrossing. Every method takes r²SCAN+rVV10's prefactors, which treat the adatom alone, on a held slab, as a quantum harmonic oscillator. The prefactors haven't been checked against measurements, and an error of 0.1 eV in a barrier changes a rate 49-fold at 25 °C and 5.6-fold at 400 °C.", "hopping, in the easiest direction": {"prefactor": "1.8e12, 1.8e12, 1.8e12, 1.8e12 (from vibrations of 1.6, 4.1 and 4.8 THz at the site, and 3.6 and 4.8 THz across the saddle)", "r²SCAN+rVV10": "8.1e6, 9.5e7, 1.6e9, 7.6e9", "PBEsol": "5.1e4, 1.7e6, 8.9e7, 8.1e8", "RPBE": "7.5e5, 1.4e7, 4.1e8, 2.7e9", "fastest_over_slowest": "1.6e2, 57, 18, 9.4"}}, "routes_in_r²SCAN+rVV10": {"barrier for hopping, in the easiest direction": "Routes of this height span the whole plane. On the corrected potential one of them has 1 move, of 2.9 Å, and advances by (-2.9, 0.0) Å."}, "sites_and_saddles_in_r²SCAN+rVV10": {"lowest site": {"place": "a long bridge (the lattice's own site)", "nearest_neighbours_A": "2 Nb at 2.47, 2 Nb at 2.81", "height_over_the_clean_slab's_outermost_atom_A": 1.75, "most_displaced_atom_of_the_slab": "Nb, by 0.10 Å", "adatom's_Bader_charge_e": -0.52, "adatom's_Hirshfeld_moment_muB": 1.8, "cell's_moment_muB": 1.51, "change_in_the_work_function_eV": -0.16, "atoms_around_the_adatom_A": "Co 0.00 0.00 0.00; Nb -1.00 -1.41 -1.77; Nb 1.00 1.41 -1.77; Nb -1.85 1.31 -1.67; Nb 1.85 -1.31 -1.67; Nb 0.00 0.00 -4.00"}, "saddle of the hop": {"energy_over_the_lowest_site_eV": 0.316, "place": "a short bridge", "nearest_neighbours_A": "2 Nb at 2.43", "height_over_the_clean_slab's_outermost_atom_A": 1.86, "most_displaced_atom_of_the_slab": "Nb, by 0.13 Å", "adatom's_Bader_charge_e": -0.46, "adatom's_Hirshfeld_moment_muB": 1.9, "cell's_moment_muB": 1.9, "change_in_the_work_function_eV": -0.21, "adatom's_rough_share_of_the_motion_along_the_path": 0.93, "atoms_around_the_adatom_A": "Co 0.00 0.00 0.00; Nb -0.52 1.41 -1.91; Nb 0.52 -1.41 -1.91; Nb 2.29 1.31 -1.77; Nb -2.29 -1.31 -1.77; Nb -3.38 1.38 -1.84; Nb 3.38 -1.39 -1.84"}}, "clean_surface": {"work_function_eV": {"r²SCAN+rVV10": 4.66, "PBEsol": 4.59, "RPBE": 4.33}, "top_layer's_d_band_centre_from_the_Fermi_level_eV": {"r²SCAN+rVV10": {"Nb": 0.97}}}, "free_atom": {"moment_muB": {"r²SCAN+rVV10": 3.0, "PBEsol": 3.0, "RPBE": 3.0}}, "notes_on_the_results": {"doubts": ["The methods give the adatom unlike spins at its lowest site, with 1.8 μB in r²SCAN+rVV10, 0.0 μB in PBEsol and 0.8 μB in RPBE."]}, "run_times": ["r²SCAN+rVV10 relaxation of a bulk metal in the DFT code (1 atoms): 12 s on 8 vCPUs (AMD EPYC).", "r²SCAN+rVV10 relaxation of a clean slab (80 atoms): 1,027 s on 16 vCPUs (AMD EPYC).", "search for sites and paths on the learned potential PET-OMat-S v1.0.0 (81 atoms): 287 s on 8 vCPUs (AMD EPYC).", "r²SCAN+rVV10 single points that steer the search in the DFT code, 4 runs (81 atoms): 657 to 1,360 s each on 16 vCPUs (AMD EPYC 9755, Intel Xeon Platinum 8488C).", "search for sites and paths on the learned potential PET-OMat-S v1.0.0, corrected to the DFT points so far, 3 runs (81 atoms): 102 to 224 s each on 8 vCPUs (AMD EPYC, Intel Xeon).", "convergence of a site or saddle in the DFT code, with no result as it ran out of memory, 2 runs: 2,051 to 2,645 s each on 16 vCPUs (AMD EPYC).", "r²SCAN+rVV10 points that settle a minimum, and its search for lower states, in the DFT code (81 atoms): 2,001 s on 32 vCPUs (Intel Xeon).", "r²SCAN+rVV10 points that settle a saddle, and its search for lower states, in the DFT code (81 atoms): 1,879 s on 32 vCPUs (Intel Xeon).", "r²SCAN+rVV10 single point of a clean slab, with the search for lower states, in the DFT code (80 atoms): 2,564 s on 16 vCPUs (AMD EPYC 9755).", "r²SCAN+rVV10 states of a free atom in the DFT code (1 atoms): 152 s on 8 vCPUs (AMD EPYC).", "r²SCAN+rVV10 single points for the adatom's vibrations in the DFT code, 2 runs (81 atoms): 3,947 to 4,519 s each on 16 vCPUs (AMD EPYC 9755, Intel Xeon Platinum 8488C).", "PBEsol relaxation of a bulk metal in the DFT code (1 atoms): 8 s on 8 vCPUs (AMD EPYC).", "PBEsol relaxation of a clean slab, 2 runs (80 atoms): 47 to 523 s each on 16 vCPUs (AMD EPYC).", "PBEsol single point of a clean slab, with the search for lower states, in the DFT code (80 atoms): 716 s on 16 vCPUs (AMD EPYC).", "PBEsol states of a free atom in the DFT code (1 atoms): 26 s on 8 vCPUs (AMD EPYC).", "PBEsol points that settle a minimum, and its search for lower states, in the DFT code (81 atoms): 1,364 s on 16 vCPUs (AMD EPYC).", "PBEsol points that settle a saddle, and its search for lower states, in the DFT code (81 atoms): 1,303 s on 16 vCPUs (AMD EPYC).", "RPBE relaxation of a bulk metal in the DFT code (1 atoms): 9 s on 8 vCPUs (AMD EPYC).", "RPBE relaxation of a clean slab, 2 runs (80 atoms): 53 to 563 s each on 16 vCPUs (AMD EPYC).", "RPBE single point of a clean slab, with the search for lower states, in the DFT code (80 atoms): 1,137 s on 16 vCPUs (AMD EPYC).", "RPBE states of a free atom in the DFT code (1 atoms): 30 s on 8 vCPUs (AMD EPYC).", "RPBE points that settle a minimum, and its search for lower states, in the DFT code (81 atoms): 1,944 s on 16 vCPUs (Intel Xeon).", "RPBE points that settle a saddle, and its search for lower states, in the DFT code (81 atoms): 1,051 s on 16 vCPUs (AMD EPYC)."]}